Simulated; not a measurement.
{"formula": "SrLaAgSe2S", "space_group": "Cmcm", "property": "point defect", "of": {"defect": "La vacancy"}, "method": {"name": "HSE06 supercell at one k-point, with the atoms held where r²SCAN+rVV10 left them after a search in PBEsol, and corrected for its size", "program": "VASP 6.6.1, with our DFT code for the band gap and the permittivities, and pydefect 0.10.1 for the correction"}, "notes": ["Charges from +3 to −3 were calculated, in a supercell of 60 atoms whose images lie 10.8 Å apart. There, at one mean-value k-point, away from Γ, VASP relaxed 44 defect structures with PBEsol, and then, with r²SCAN+rVV10, the best at each charge that the defect held. A relaxation stops, often at its first step in the second functional, once it is predicted to gain under 4 meV more in the first or 8 meV in the second, and that gain is counted. One that runs out of steps may have up to 50 meV left. The size correction (after Kumagai and Oba) uses a static permittivity of 12.6 to 18.0 by axis.", "Only the nearest neighbours are listed, so longer bonds may be left out.", "The remaining notes are on the crystal's structure and ground state.", "r²SCAN+rVV10 puts Cu's and Ag's filled d levels too high, so such a compound's gap is typically 0.6 to 1.1 eV too narrow, and can close."], "caution": "Some of these results are doubtful; see the notes after them.", "values": {"host_band_gap_eV": 2.31, "stable_charges": [1, 0, -3], "further_charges_may_be_stable": true, "transition_levels": [{"charges": "+1/0", "above_valence_band_eV": 0.93, "below_conduction_band_eV": 1.38}, {"charges": "0/-3", "above_valence_band_eV": 0.95, "below_conduction_band_eV": 1.36}]}, "structure": {"cell": {"a": 4.251, "b": 13.63, "c": 10.77}, "sites": [["Ag", "4c", 0, 0.4772, 0.25], ["Sr", "4c", 0, 0.7426, 0.25], ["La", "4a", 0, 0, 0], ["Se", "8f", 0, 0.352, 0.065], ["S", "4c", 0, 0.0852, 0.25]], "relaxed_in": "r²SCAN+rVV10", "starting_structure": "a calculated one from the Open Quantum Materials Database"}, "ground_state": {"method": "r²SCAN+rVV10", "program": "our DFT code", "energy_above_hull_meV_per_atom": 26, "magnetic_order": "none"}, "notes_on_the_results": {"notes": ["VASP then ran HSE06 on eight of the defect's structures and on the perfect cell, with the atoms held. Those are the states that were stable in r²SCAN or might become so, and the hybrid hasn't tested any other charge. The valence-band top is the perfect cell's highest level, moved by r²SCAN's step from its k-point to the true top, and the gap of 2.3 eV is HSE06's by our DFT code.", "As the Fermi level rises through the gap, the defect's charge goes from +1 to 0, then −3. (+1/0) lies 0.93 eV above the valence-band top and 1.38 eV below the conduction-band bottom. (0/−3) lies 0.95 eV above the valence-band top and 1.36 eV below the conduction-band bottom. It takes more than one electron at once (negative U), and there the charge −1 lies 0.76 eV higher and −2 lies 0.09 eV higher.", "Counting from the valence-band top, the study from r²SCAN+rVV10's energies, in the same gap, has (+1/0) at 0.76 eV; (0/−2) at 0.77 eV; (−2/−3) at 1.09 eV. Not all of that study's levels are settled.", "At a charge of −3, its 2 nearest S (at first 2.93 Å away) move about 0.15 Å outwards, its 4 nearest Se (at first 3.01 Å away) move about 0.15 Å outwards, and its 4 nearest Ag (at first 3.44 Å away) move about 0.2 Å inwards. At a charge of 0, with one unpaired electron and 87% of the atoms' spin on two Se, one Ag atom nearby moves 2.3 Å towards the site, and then has 1 S at 2.47 Å, 2 Se at 2.60 to 2.64 Å and 1 Ag at 2.86 Å, while one other Ag atom moves 2.0 Å towards the site, and two Se have formed a bond of 2.41 Å. At a charge of +1, one Ag atom nearby moves 2.3 Å towards the site, and then has 1 S at 2.51 Å, 2 Se at 2.60 to 2.65 Å and 2 Ag at 2.81 to 3.00 Å, while one other Ag atom moves 2.3 Å towards the site, and 4 atoms have between them formed 2 Se–Se bonds of 2.41 Å.", "At a charge of −1 or above, the vacancy's holes can bond the anions around it in many ways. So further starting structures brought those anions together, or moved one towards the empty site. The most promising new structures, if any, were also relaxed in r²SCAN+rVV10, and count where it finds them clearly lower. A still lower one isn't ruled out. Much of the conduction-band bottom lies on La, whose 4f levels r²SCAN+rVV10 misplaces, so the defect's levels are less sure than usual."], "on_the_method": {"known_error": "This sort of defect wasn't checked systematically, but donors' levels deeper than 0.1 eV were 0.3 eV from measured ones on average, and anion vacancies' 0.5 eV."}}, "run_times": {"this_property": ["Our DFT code, r²SCAN single point, 2 runs (12 atoms): 12 s (48 k-points) and 20 s (144 k-points) on 4 vCPUs (AMD EPYC).", "Our DFT code, r²SCAN single point with band energies, 2 runs (12 atoms, 48 k-points): 16 s (bands at 16 k-points) and 19 s (bands at 52 k-points) on 4 vCPUs (AMD EPYC).", "Our DFT code, HSE06 single point with band energies (12 atoms, 48 k-points, bands at 2 k-points): 2.5 min on 16 vCPUs (AMD EPYC).", "Our DFT code, r²SCAN single point with band energies (12 atoms, 96 k-points, bands at 4 k-points): 20 s on 4 vCPUs (AMD EPYC).", "Our DFT code, r²SCAN DFPT Γ-point phonons, permittivity and Born charges with their ground state (12 atoms, 81 k-points, further k-points of its own for the field's response): 72 s on 16 vCPUs (AMD EPYC).", "pydefect, finite-size charge corrections, 65 runs: 2 to 6 s each on 4 vCPUs, summing to 2.6 min.", "Its runs, timed or not, include those on the perfect crystal, and the semilocal search for the defect's structures."]}}